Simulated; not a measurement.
{"step": "cyclo[CCCH2CH2CH(O)CCHCH2]* → CCHCH2CCCH2CH2CHO*", "face": "Ir(211)", "about": "Part of a network of reactions for the thermal atomic layer deposition of Ir on itself. The slab was cut from the crystal at rev-vdW-DF2's lattice (a = 3.859 Å), and is 8.5 Å thick, with its lowest 50% of atoms held. It has (111) terraces three atoms wide, between (100) steps. In rev-vdW-DF2's tests of this slab with Cl, CO and an adatom, a finer k-mesh than the energies' moved an energy of adsorption by up to 0.008 eV (0.4%), a wider cell (where the site was the same) by 0.009 eV (0.5%), and more held layers by 0.02 eV (1.2%), where the percentages are of those energies' mean size.", "method": "Plane-wave PAW DFT in our DFT code. rev-vdW-DF2 made the structures and vibrations, from starts that learned potentials proposed, and r²SCAN+rVV10, optB88-vdW and RPBE are single points on those structures. optB88-vdW is close kin to rev-vdW-DF2, so their agreement shows little, and RPBE has no dispersion, so it binds large fragments too weakly. A star marks what is adsorbed. Each fragment is alone in its cell on a clean face, where a film that grows is crowded and rough. Energies are electronic, with no zero-point energy unless they say so. The slab is Ir72, with its lowest 36 atoms held, in a cell of 1.09 nm² by 25 Å, with a dipole correction. Its k-mesh is 2×2 shifted for structures and 3×3 shifted for energies, which are extrapolated from a Gaussian smearing of 0.2 eV. Each energy had a search for lower electronic states. rev-vdW-DF2's also tested for a magnet, and the other methods have spin only where it found one. Wavenumbers are with the slab held still, so by the reduced mass the stretch of a bond to one of its atoms is too low, by up to about half where that atom is much the lighter. Reactants and products are each at their lowest found, and apart, from runs that aren't among those timed here. Atoms count as bonded within 1.22 times the sum of their covalent radii plus 0.1 Å, and hollows of different stacking aren't told apart.", "search": "The learned potential PET-MAD began 18 scans and 40 guesses with the bonds half made, and refined the lowest, which it also tried at 24 other places. Another learned potential climbed from 32 copies of the lowest tops. DFT tried 3 of the lowest paths, and a lower one may exist. Moves between sites and conformers are taken to be faster than the step. One calculator jumped between all these structures, which is the likely cause of any warning on its trajectory's energy.", "known_errors": ["Against 15 barriers of small molecules on Ru, Rh, Ir and NiAl, derived from measurements (three are those of functionals that match molecular beams, one of them RPBE), the mean absolute error was 0.41 eV (46% of the mean size) in rev-vdW-DF2, 0.50 (55%) in r²SCAN+rVV10, 0.35 (39%) in optB88-vdW and 0.16 (18%) in RPBE. On average rev-vdW-DF2 put the 7 from the gas 0.56 eV (77%) too low, the 5 splittings on the surface 0.29 eV (31%) too low and the 3 recombinations 0.28 eV (22%) too high. In rev-vdW-DF2, 29 differences between them of over 0.2 eV (0.87 on average) were 58% off, and 86% had the right sign. So rev-vdW-DF2 missed our pass mark (0.2 eV and 25%, with differences under 50% off and 85% right in sign). RPBE met it. Trends between faces are barely tested. No measured case had a halogen, a precursor or a large ligand, or was on Mo or a silicide.", "A random 162 steps were searched again on PET-MAD alone, about three times as hard and from another seed. In rev-vdW-DF2 its top was over 0.1 eV lower (about 14% of a typical barrier) in 24, and that much higher in 11. Only 10 of the lower ones were converged saddles that lead to the products, and those were at most 0.5 eV lower.", "As a test of the program alone, VASP made r²SCAN+rVV10 single points on the same structures for 1099 steps of smaller fragments without spin. Its barriers differed from our DFT code's by a mean 0.004 eV (0.6% of their mean size), and by at most 0.03."], "outcome": "The top is a saddle that was converged on DFT's forces, with a negative curvature along its mode. DFT relaxations from its two sides gave the structures before and after it. Those could stop at 0.05 eV/Å, so either may be a shelf and no true minimum.", "top_above_the_reactants_eV": {"rev-vdW-DF2": 0.87, "r²SCAN+rVV10": 0.85, "optB88-vdW": 0.88, "RPBE": 0.86, "range": "0.03 eV, 3% of their mean size (0.03 eV without RPBE)"}, "reaction_energy_eV": {"rev-vdW-DF2": -0.65, "r²SCAN+rVV10": -0.74, "optB88-vdW": -0.64, "RPBE": -0.81, "range": "0.17 eV, 24% of their mean size (0.10 eV without RPBE)", "signs": "agree"}, "rates": {"about": "By transition-state theory, at kT/h over the highest in free energy of the top and the two sides, with no tunnelling, diffusion or count of equivalent paths. Where two fragments meet, a constant is per site, and is to be multiplied by both coverages. The adsorbate's atoms vibrate harmonically on a rigid slab, with imaginary modes and those under 50 cm⁻¹ raised to that, which understates the entropy of what is loosely bound.", "°C": [200, 300, 400], "forward": {"rev-vdW-DF2_zero_point_change_to_the_top_eV": -0.08, "rev-vdW-DF2_prefactor_over_the_top_at_300_°C_per_s": "2.3e+13", "log10_rate_constant_per_s": {"rev-vdW-DF2": [4.8, 6.4, 7.5], "r²SCAN+rVV10": [5.0, 6.6, 7.7], "optB88-vdW": [4.8, 6.4, 7.5], "RPBE": [4.9, 6.5, 7.6], "range": [0.2, 0.2, 0.2], "range_without_RPBE": [0.2, 0.2, 0.2]}}, "backward": {"rev-vdW-DF2_zero_point_change_to_the_top_eV": -0.06, "rev-vdW-DF2_prefactor_over_the_top_at_300_°C_per_s": "7.1e+12", "log10_rate_constant_per_s": {"rev-vdW-DF2": [-2.8, 0.0, 1.9], "r²SCAN+rVV10": [-3.5, -0.6, 1.4], "optB88-vdW": [-2.8, 0.0, 2.0], "RPBE": [-4.5, -1.4, 0.8], "range": [1.7, 1.4, 1.2], "range_without_RPBE": [0.7, 0.6, 0.6]}}}, "in_rev-vdW-DF2": {"apart": {"cyclo[CCCH2CH2CH(O)CCHCH2]*": "O to 1 Ir; C to 2 Ir (×3); C to 1 Ir", "CCHCH2CCCH2CH2CHO*": "C to 3 Ir; C to 1 Ir (×2); C to 2 Ir (×2); O to 1 Ir"}, "along_the_path": {"before": {"eV_against_the_top_on_the_structures_mesh": -0.86, "parting_C2–C4_Å": 1.52, "bonded": "O to 1 Ir; C to 2 Ir (×3); C to 1 Ir"}, "top": {"eV_against_the_top_on_the_structures_mesh": 0.0, "parting_C2–C4_Å": 2.1, "bonded": "O to 1 Ir; C to 3 Ir; C to 1 Ir; C to 2 Ir (×2)"}, "after": {"eV_against_the_top_on_the_structures_mesh": -0.38, "parting_C2–C4_Å": 2.98, "bonded": "O to 1 Ir; C to 3 Ir; C to 1 Ir; C to 2 Ir (×2)"}}, "at_the_top": {"bonds_to_the_slab_Å": {"O1–Ir(s)": [2.03], "C4–Ir(s)": [2.03, 2.08, 2.35], "C5–Ir(s)": [2.2], "C10–Ir(s)": [2.09, 2.1], "C11–Ir(s)": [2.13, 2.15]}, "own_bonds_Å": {"O1–C2": 1.31, "C4–C5": 1.44, "C5–C7": 1.52, "C7–C10": 1.52, "C10–C11": 1.47, "C11–C12": 1.52, "C2–C15": 1.52, "C12–C15": 1.54}, "bader_charge_e": -0.87, "bader_charges_e": {"O1": -1.03, "C2": 0.69, "C4": -0.36, "C5": -0.07, "C7": 0.04, "C10": -0.22, "C11": -0.2, "C12": 0.05, "C15": 0.02}, "work_function_eV": {"clean": 5.53, "with_it": 4.58}, "d_band_centre_of_the_bonded_atoms_when_clean_eV": -2.08, "largest_move_of_a_slab_atom_Å": 0.19, "wavenumbers_cm-1": "485i 133 159 186 223 273 300 314 329 354 365 399 427 428 464 516 573 599 680 759 796 828 833 903 926 931 992 1020 1069 1120 1141 1143 1188 1200 1217 1239 1261 1307 1317 1331 1356 1386 1418 2748 2877 2885 2911 2916 2922 2952 2991", "structure_Å": "O1 0.00 0.00 1.98; C2 -0.44 -1.20 2.26; H3 0.08 -1.67 3.12; C4 0.79 -2.34 0.98; C5 1.01 -3.69 1.43; H6 1.84 -3.86 2.13; C7 -0.19 -4.60 1.71; H8 0.19 -5.64 1.74; H9 -0.58 -4.37 2.73; C10 -1.30 -4.51 0.68; C11 -2.44 -3.58 0.77; C12 -2.64 -2.78 2.05; H13 -3.72 -2.55 2.15; H14 -2.39 -3.43 2.90; C15 -1.94 -1.42 2.21; H16 -2.35 -0.72 1.44; H17 -2.29 -1.00 3.18; Ir(s) 0.00 0.71 0.07; Ir(s) -0.26 -1.85 -0.69; Ir(s) 1.83 -3.72 -0.61; Ir(s) 2.18 -1.12 0.03; Ir(s) -0.65 -4.49 -1.32; Ir(s) -2.12 -6.31 -0.02; Ir(s) -2.72 -2.75 -1.17; Ir(s) -4.20 -4.56 0.02"}}, "run_times": ["a search for a fragment's poses with the learned potential PET-MAD (89 atoms): 422 s on 16 vCPUs (AMD EPYC).", "a search for a step's saddles with the learned potential PET-MAD (89 atoms): 938 s on 16 vCPUs (Intel Xeon).", "rev-vdW-DF2 search for a saddle and its ends in our DFT code, with the learned potential PET-MAD choosing the steps, 2 runs (89 atoms): 325 to 481 s each on 16 vCPUs (AMD EPYC).", "rev-vdW-DF2 relaxation of a slab in our DFT code (72 atoms): 37 s on 16 vCPUs (AMD EPYC).", "rev-vdW-DF2 single point on a slab in our DFT code, with a search for lower electronic states, 3 runs (72 to 89 atoms): 23 to 1,397 s each on 16 vCPUs (AMD EPYC, Intel Xeon).", "r²SCAN+rVV10 single point on a slab in our DFT code, with a search for lower electronic states, 2 runs (72 to 89 atoms): 120 to 161 s each on 16 vCPUs (AMD EPYC).", "optB88-vdW single point on a slab in our DFT code, with a search for lower electronic states, 2 runs (72 to 89 atoms): 48 to 185 s each on 16 vCPUs (AMD EPYC, Intel Xeon).", "RPBE single point on a slab in our DFT code, with a search for lower electronic states, 2 runs (72 to 89 atoms): 37 to 45 s each on 16 vCPUs (AMD EPYC).", "searches for saddles and their ends with a learned potential, and not DFT (89 atoms): 24 s on one shared H100.", "rev-vdW-DF2 force constants of an adsorbate by finite differences in our DFT code, 3 runs (89 atoms): 857 to 1,578 s each on 16 vCPUs (Intel Xeon)."]}